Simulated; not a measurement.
{"series": "Substitutional Sb at the Lomer edge dislocation in diamond-cubic elements", "what_changes": "the host", "about": "These values are gathered from the members' own records, and the series may have further members that aren't given here. A pair of members is compared in the methods that have both. The methods disagree on it if two put it in opposite orders, each by more than any stated margin, and it's otherwise too close to tell if one is within that margin. Signs are counted likewise. A percentage is null where the mean size is within the margin. Agreement between methods doesn't show that they're right.", "quantities": [{"quantity": "the binding energy at the best place found, with the Fermi level at mid-gap unless a note says otherwise, in eV (positive for attraction)", "methods_and_checks": ["Plane-wave PAW DFT, on periodic arrays of dislocations 1 to 4 nm apart. r²SCAN relaxed the structures, and the other methods are single points. This kind of calculation missed its small check against measurements. In Si, r²SCAN binds neutral O 44% and neutral B 90% more strongly than measured, and neutral Au 53% more weakly, though measurements average over sites. A weaker check of sites, mostly against images of nitride alloys, passed with 9 of 10: in eight cases in GaN, AlN and diamond (four from one experiment) r²SCAN puts the solute on the observed side of the core, as its size alone would, and in GaN it picks the dislocation that gathers more Al, but not the one that gathers more Mg. Binding energies in other hosts, and the charge levels, are unchecked."], "members": [{"member": "Si", "note": "Its charge is +1 at the core and +1 in the perfect crystal. Its record lists doubts.", "r²SCAN": 0.6, "HSE06": 0.55, "dielectric-dependent r²SCAN hybrid": 0.59}, {"member": "Ge", "note": "Its charge is +1 at the core and +1 in the perfect crystal. Its Fermi level is 12% of the way up the gap. In r²SCAN the clean cell would itself take up charge at that Fermi level, so the neutral line isn't the true reference there. Its record lists other doubts.", "r²SCAN": 0.41, "HSE06": 0.35, "dielectric-dependent r²SCAN hybrid": 0.41}], "agreement": {"margin": 0.03, "all methods": {"on_each_member's_sign": {"agree": 2, "disagree": 0}, "on_each_pair's_order": {"agree": 1, "disagree": 0}}, "HSE06 against r²SCAN": {"on_each_member's_sign": {"agree": 2, "disagree": 0}, "on_each_pair's_order": {"agree": 1, "disagree": 0}, "mean_difference": -0.055, "mean_absolute_difference_as_percent_of_the_mean_size": 10.9, "mean_absolute_difference_in_changes_between_members_as_percent_of_their_mean_size": 5.3}, "dielectric-dependent r²SCAN hybrid against r²SCAN": {"on_each_member's_sign": {"agree": 2, "disagree": 0}, "on_each_pair's_order": {"agree": 1, "disagree": 0}, "mean_difference": -0.005, "mean_absolute_difference_as_percent_of_the_mean_size": 1.0, "mean_absolute_difference_in_changes_between_members_as_percent_of_their_mean_size": 5.3}}}]}